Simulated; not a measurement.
{"material": "amorphous SiO₂/largely crystalline HfO₂ with an oxide layer of 75% Pm and 25% Mg", "family": "dipole layers between amorphous silica and largely crystalline hafnia", "design": {"dopant": "Pm", "codopant": "Mg", "share": 25}, "added_cations_1e14_per_cm2": {"Mg": 1.81, "Pm": 5.44}, "method": "Learned potentials made this structure. NEP89 quenched the two films, and PET-MAD relaxed them, and then, with every mass set to 25 u, melted the middle of the stack at 5000 K, held it at 3200 K for 4.5 ps, cooled it to 1400 K in 9 ps and then to 100 K, and relaxed it. r²SCAN in our DFT code at 500 eV (PAW, Γ point, dipole correction) then relaxed it for up to 12 steps, towards 0.12 eV/Å. Atoms tagged 0 stayed where the potentials put them, and those tagged 2 moved as one body. The undoped stacks' and crystalline oxides' values were calculated beforehand in our DFT code, with the same PAW files. A threshold shift is the vacuum step of a blank, which is the same stack with a layer of HfO₂, less this stack's. The learned potential is poor for open 4f shells, so it melted La in place of Pm, and only the DFT relaxation tells the two apart. There Pm is trivalent, with its 4f electrons held in the core, so their levels are left out of the gap.", "check_against_measurements": "This method missed its check: for six elements, differences between mean shifts were 0.32 V off, where 0.25 was allowed and predicting no change gives 0.44. That supports a large change's direction, and not its size. The other quantities are unchecked. No measured shift was compared for Pm.", "limits": "There is no silicon channel, gate metal or fixed charge, and the layer was put at the interface by hand. The potentials have no explicit long-range electrostatics. PET-MAD's energies favour large dipoles more than r²SCAN's do, so it probably exaggerates differences between layers. The slab's free faces can set its gap. The melt's height is fixed by an assumed volume for each oxide, which the added thickness mostly repeats.", "note": "This is one small glass. Its step scatters from glass to glass by 0.6 to 1.2 V, depending on the layer, so only the mean of many is a prediction. A state's shares are as our DFT code divides it among the atoms, and another division would give other shares.", "caution": "Some of these results are doubtful; see the notes after them.", "zero_of_the_shifts": "The blank only adds HfO₂ to HfO₂, which should shift nothing, yet its vacuum step lies 0.26 ± 0.05 V from that of the stack with no layer, for an unknown cause. So the zero of these shifts is unsure by about that much, and those from the blank were mostly more negative than the measured ones.", "threshold_shift_of_all_cells_V": {"mean": -0.619, "standard_error": 0.078, "cells": 128, "mean_from_the_stack_with_no_layer": -0.355}, "r2SCAN": {"vacuum_step_hafnia_less_silica_eV": -1.145, "slab_gap_eV": 4.327, "highest_filled_state_shares": {"O": 0.94, "Si": 0.02, "Hf": 0.02, "Mg": 0.01, "Pm": 0.01}, "lowest_empty_state_shares": {"O": 0.39, "Si": 0.0, "Hf": 0.61, "Mg": 0.0, "Pm": 0.0}, "threshold_shift_V": 0.179, "largest_force_left_eV_per_angstrom": 0.249, "dopants": {"Mg": {"effective_coordination_number": 4.83, "oxygen_bond_angstrom": 2.023, "share_of_its_oxygens_on_Si": 0.2, "share_of_its_oxygens_on_Hf": 0.6}, "Pm": {"effective_coordination_number": 5.54, "oxygen_bond_angstrom": 2.382, "share_of_its_oxygens_on_Si": 0.44, "share_of_its_oxygens_on_Hf": 0.52}}, "Si_O_Si_bridges": 44, "oxygens_on_one_Si": 9, "O_O_bonds": 0}, "HSE06_on_that_structure": {"vacuum_step_hafnia_less_silica_eV": -1.267, "slab_gap_eV": 5.374}, "structure_from_the_learned_potentials": {"cell_angstrom": [10.5, 10.5, 29.0], "elements": "O Si Si Si O O O Si O O O O O O O Si O O Si Si O O Si O O Si O O Si O Si O Si O Si O O O Si O O O O O Si Si O O O Si O O O O Si O O Si O O O O O Si O Si O Si Si Si O O O O Hf O O O Hf Hf O Hf O Hf Hf O O Hf O O O O Hf O O O O Hf Hf O O O Hf O O Hf O O O O Hf O Hf Hf O O Hf Hf Hf O O O O O O O O O Hf O O Hf Hf Hf Hf O O O O Hf O O O O O O Mg Pm O Pm Pm O O Pm O O O O Pm Pm O O Mg", "tags": "0001010110010101001110110111000101111000000100001001010101111010110001011212121111122222121211121222222211212221121212112122121111212212112221111111111111111111111", "positions_angstrom": [[7.743, 0.365, 5.544], [9.655, 6.299, 8.162], [7.18, 1.645, 6.419], [8.22, 7.213, 10.897], [1.966, 5.513, 5.746], [2.713, 4.25, 9.584], [10.245, 7.582, 7.377], [2.27, 8.575, 10.106], [3.807, 8.567, 10.792], [6.762, 8.245, 5.349], [7.498, 1.3, 7.997], [1.244, 9.73, 10.837], [8.402, 5.485, 7.512], [5.917, 9.477, 12.166], [0.429, 5.288, 8.084], [7.138, 2.074, 12.933], [3.124, 0.401, 6.77], [3.268, 7.054, 7.508], [2.257, 7.888, 14.836], [2.108, 5.364, 10.608], [2.985, 5.396, 11.972], [9.973, 4.476, 5.792], [5.102, 7.447, 10.878], [6.68, 7.504, 10.419], [5.882, 6.712, 7.336], [8.552, 4.644, 12.867], [8.539, 8.657, 11.681], [7.313, 10.232, 10.062], [1.796, 0.036, 7.64], [5.55, 1.588, 6.219], [4.544, 6.226, 8.094], [2.057, 9.152, 13.822], [3.195, 3.532, 8.186], [9.157, 6.867, 9.611], [0.655, 3.236, 11.97], [2.927, 1.137, 10.702], [1.826, 2.824, 12.952], [1.057, 1.199, 8.534], [6.973, 10.341, 8.546], [4.412, 6.795, 5.21], [4.245, 4.676, 7.712], [9.366, 8.758, 5.358], [4.045, 2.17, 8.295], [5.134, 6.723, 12.328], [7.913, 9.271, 5.938], [8.308, 4.665, 6.114], [7.144, 5.593, 5.311], [2.264, 9.379, 8.685], [0.747, 4.597, 11.063], [2.872, 6.86, 5.93], [5.365, 10.351, 8.188], [4.58, 6.426, 9.693], [7.734, 9.245, 7.587], [8.347, 7.045, 16.631], [6.051, 6.814, 5.725], [0.357, 1.831, 11.066], [7.751, 3.126, 6.088], [7.359, 9.86, 11.628], [7.587, 2.179, 14.46], [3.366, 6.853, 14.216], [8.424, 5.96, 11.907], [1.903, 3.441, 7.174], [9.835, 3.62, 12.861], [0.908, 4.65, 6.651], [1.81, 6.981, 10.186], [4.01, 5.824, 13.13], [0.64, 10.018, 6.669], [0.274, 8.526, 6.178], [4.538, 0.976, 7.337], [1.441, 0.92, 10.203], [1.712, 7.989, 5.54], [7.402, 3.594, 12.336], [0.447, 6.013, 17.764], [2.157, 5.779, 21.969], [10.223, 2.096, 19.614], [10.13, 2.284, 21.762], [0.898, 9.211, 18.044], [2.158, 9.279, 21.972], [4.542, 2.123, 19.643], [4.551, 5.991, 19.535], [0.479, 4.061, 19.965], [10.134, 5.936, 19.668], [2.701, 8.344, 16.318], [3.624, 9.278, 23.369], [6.288, 0.535, 22.267], [7.403, 2.286, 21.97], [4.876, 5.784, 21.785], [6.288, 7.533, 22.268], [0.838, 7.047, 14.943], [4.919, 0.532, 23.742], [6.403, 8.391, 15.262], [7.734, 4.035, 23.786], [10.171, 9.29, 19.575], [5.69, 4.078, 19.986], [8.903, 0.486, 19.779], [7.401, 9.284, 21.973], [6.046, 0.546, 20.187], [3.624, 2.278, 23.369], [8.88, 2.283, 23.35], [10.173, 7.533, 23.717], [7.732, 0.536, 23.785], [10.129, 5.782, 21.762], [3.622, 5.778, 23.367], [4.875, 9.284, 21.786], [0.896, 7.501, 20.107], [10.027, 5.977, 15.857], [2.476, 7.528, 23.786], [0.68, 2.198, 17.866], [2.476, 4.028, 23.785], [4.919, 7.53, 23.743], [1.044, 0.528, 22.25], [5.843, 2.16, 18.092], [8.007, 9.152, 15.997], [1.044, 4.028, 22.248], [6.188, 9.224, 18.242], [2.475, 0.528, 23.79], [6.971, 4.012, 18.328], [8.88, 5.782, 23.35], [1.867, 4.024, 17.75], [3.484, 1.1, 14.868], [10.174, 4.03, 23.718], [5.905, 6.013, 18.015], [10.171, 0.533, 23.718], [4.919, 4.032, 23.744], [6.052, 7.475, 20.163], [4.876, 2.285, 21.787], [7.688, 0.588, 16.543], [0.382, 4.175, 15.931], [4.781, 9.327, 19.663], [3.592, 7.802, 19.381], [2.158, 2.277, 21.972], [7.471, 7.451, 18.616], [1.043, 7.529, 22.248], [8.879, 9.282, 23.35], [7.357, 0.529, 18.518], [7.402, 5.784, 21.971], [3.029, 5.613, 18.302], [3.004, 3.139, 19.179], [7.734, 7.533, 23.784], [6.288, 4.034, 22.268], [10.129, 9.283, 21.762], [0.54, 1.184, 15.153], [0.869, 0.515, 20.164], [8.458, 2.594, 18.484], [9.313, 9.246, 14.616], [3.705, 0.356, 18.947], [1.914, 2.618, 14.824], [5.166, 2.592, 15.326], [4.785, 4.741, 14.041], [0.065, 10.329, 13.267], [3.908, 0.192, 12.637], [8.325, 5.412, 18.901], [8.607, 9.199, 18.054], [6.253, 6.213, 15.401], [2.991, 3.302, 16.332], [8.897, 7.615, 19.963], [6.914, 4.081, 16.387], [8.558, 5.272, 14.393], [9.232, 2.426, 15.999], [2.136, 0.232, 16.893], [7.977, 0.747, 12.314], [5.554, 1.802, 12.95], [2.031, 7.488, 18.119]]}, "structure_after_r2SCAN": {"cell_angstrom": [10.5, 10.5, 29.0], "elements": "O Si Si Si O O O Si O O O O O O O Si O O Si Si O O Si O O Si O O Si O Si O Si O Si O O O Si O O O O O Si Si O O O Si O O O O Si O O Si O O O O O Si O Si O Si Si Si O O O O Hf O O O Hf Hf O Hf O Hf Hf O O Hf O O O O Hf O O O O Hf Hf O O O Hf O O Hf O O O O Hf O Hf Hf O O Hf Hf Hf O O O O O O O O O Hf O O Hf Hf Hf Hf O O O O Hf O O O O O O Mg Pm O Pm Pm O O Pm O O O O Pm Pm O O Mg", "tags": "0001010110010101001110110111000101111000000100001001010101111010110001011212121111122222121211121222222211212221121212112122121111212212112221111111111111111111111", "positions_angstrom": [[7.743, 0.365, 5.544], [9.655, 6.299, 8.162], [7.18, 1.645, 6.419], [8.068, 7.01, 10.764], [1.966, 5.513, 5.746], [2.66, 4.223, 9.57], [10.245, 7.582, 7.377], [2.045, 8.495, 10.04], [3.459, 8.461, 10.894], [6.762, 8.245, 5.349], [7.498, 1.3, 7.997], [0.894, 9.619, 10.673], [8.402, 5.485, 7.512], [5.646, 9.056, 11.724], [0.429, 5.288, 8.084], [6.778, 1.813, 12.785], [3.124, 0.401, 6.77], [3.268, 7.054, 7.508], [1.952, 7.618, 14.569], [1.83, 5.328, 10.44], [2.587, 5.515, 11.855], [9.973, 4.476, 5.792], [5.013, 7.547, 10.894], [6.591, 7.37, 10.262], [5.882, 6.712, 7.336], [8.164, 4.366, 12.59], [8.362, 8.416, 11.677], [7.342, 10.183, 10.056], [1.796, 0.036, 7.64], [5.55, 1.588, 6.219], [4.544, 6.226, 8.094], [1.745, 8.825, 13.471], [3.195, 3.532, 8.186], [9.155, 6.874, 9.584], [0.383, 3.198, 11.778], [2.683, 0.923, 10.844], [1.624, 3.01, 12.717], [1.057, 1.199, 8.534], [6.973, 10.341, 8.546], [4.412, 6.795, 5.21], [4.245, 4.676, 7.712], [9.366, 8.758, 5.358], [4.045, 2.17, 8.295], [4.964, 6.57, 12.226], [7.913, 9.271, 5.938], [8.308, 4.665, 6.114], [7.144, 5.593, 5.311], [2.264, 9.379, 8.685], [0.459, 4.509, 10.79], [2.872, 6.86, 5.93], [5.365, 10.351, 8.188], [4.464, 6.549, 9.661], [7.734, 9.245, 7.587], [7.776, 6.827, 16.222], [6.051, 6.814, 5.725], [0.122, 1.727, 10.979], [7.751, 3.126, 6.088], [7.17, 9.571, 11.52], [7.105, 2.196, 14.287], [3.276, 6.716, 14.143], [8.148, 5.632, 11.577], [1.903, 3.441, 7.174], [9.541, 3.5, 12.668], [0.908, 4.65, 6.651], [1.542, 6.927, 9.971], [3.743, 5.711, 12.918], [0.64, 10.018, 6.669], [0.274, 8.526, 6.178], [4.538, 0.976, 7.337], [1.243, 0.808, 10.194], [1.712, 7.989, 5.54], [7.133, 3.218, 11.995], [-0.168, 6.039, 17.334], [1.535, 5.608, 21.493], [9.654, 1.918, 19.124], [9.508, 2.113, 21.286], [0.286, 9.088, 17.598], [1.536, 9.109, 21.496], [4.004, 1.946, 19.146], [3.964, 5.83, 19.052], [-0.113, 3.882, 19.452], [9.538, 5.771, 19.197], [2.211, 8.237, 16.034], [3.002, 9.108, 22.893], [5.666, 0.365, 21.791], [6.781, 2.116, 21.494], [4.253, 5.614, 21.309], [5.666, 7.362, 21.792], [0.673, 6.595, 14.566], [4.296, 0.362, 23.266], [6.121, 8.296, 14.638], [7.112, 3.865, 23.31], [9.559, 9.114, 19.123], [5.102, 3.883, 19.481], [8.297, 0.337, 19.283], [6.778, 9.114, 21.496], [5.462, 0.371, 19.696], [3.001, 2.107, 22.893], [8.258, 2.113, 22.874], [9.55, 7.363, 23.241], [7.11, 0.366, 23.309], [9.507, 5.612, 21.286], [3.0, 5.608, 22.891], [4.253, 9.113, 21.31], [0.3, 7.346, 19.654], [9.562, 5.894, 15.436], [1.853, 7.357, 23.31], [0.175, 1.914, 17.388], [1.854, 3.858, 23.309], [4.297, 7.359, 23.267], [0.422, 0.358, 21.774], [5.306, 1.948, 17.554], [7.683, 8.882, 15.556], [0.421, 3.858, 21.772], [5.597, 9.061, 17.733], [1.853, 0.357, 23.314], [6.423, 3.831, 17.851], [8.258, 5.612, 22.874], [1.326, 3.823, 17.276], [3.061, 0.817, 14.586], [9.552, 3.86, 23.242], [5.306, 5.902, 17.543], [9.549, 0.362, 23.242], [4.297, 3.861, 23.268], [5.453, 7.328, 19.701], [4.254, 2.115, 21.31], [7.439, 0.341, 16.074], [-0.286, 4.051, 15.738], [4.216, 9.149, 19.177], [3.008, 7.631, 18.949], [1.536, 2.106, 21.496], [6.88, 7.263, 18.187], [0.421, 7.359, 21.772], [8.257, 9.112, 22.874], [6.802, 0.33, 17.972], [6.78, 5.613, 21.495], [2.404, 5.425, 17.89], [2.428, 2.904, 18.715], [7.111, 7.362, 23.308], [5.666, 3.864, 21.792], [9.506, 9.112, 21.286], [0.099, 0.909, 14.645], [0.26, 0.337, 19.706], [7.948, 2.44, 17.928], [9.226, 8.576, 14.439], [3.137, 0.173, 18.43], [1.606, 2.216, 14.391], [4.694, 2.514, 14.938], [4.473, 4.518, 13.716], [-0.251, 9.829, 13.01], [3.652, -0.172, 12.565], [7.73, 5.233, 18.46], [8.014, 8.963, 17.659], [5.869, 6.079, 14.958], [2.487, 3.137, 15.889], [8.297, 7.414, 19.55], [6.207, 4.005, 15.972], [8.029, 5.101, 14.055], [8.911, 2.158, 15.625], [1.648, 0.013, 16.549], [7.617, 0.359, 12.449], [5.214, 1.461, 12.752], [1.414, 7.355, 17.752]]}, "notes_on_the_results": {"known_limit": "Where our DFT code holds a lanthanide's 4f shell in the core, it uses pslibrary's PAW files with an added f projector. That projector was set by agreement with VASP, so a repeat in VASP isn't wholly independent. "}, "run_times": ["melt and quench of 2 cells with the learned potential PET-MAD, 64 runs (163 atoms): 2,687 to 6,973 s each on 4 vCPUs (AMD EPYC, Intel Xeon).", "r²SCAN relaxation in our DFT code, 128 runs (163 atoms): 160 to 1,145 s each on 16 vCPUs (AMD EPYC, Intel Xeon).", "HSE06 single point in our DFT code, 4 runs (163 atoms): 549 to 961 s each on 16 vCPUs (AMD EPYC, Intel Xeon)."]}